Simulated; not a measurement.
{"formula": "Pb2AcUS6", "space_group": "R3", "property": "magnetic ordering temperature, exchange couplings and magnons", "method": {"name": "r²SCAN+rVV10 fit to collinear orders' energies, with a classical Monte Carlo", "program": "The DFT code and UppASD 6.0.2", "known_error": "Our tests had too few crystals with such spins to give its error."}, "notes": ["These values belong to the calculated collinear order, which may well not be the real one, and another order would have others.", "The couplings are from the energies of collinear orders, with the relaxed crystal held. 10 runs were made, in cells of up to 40 atoms. The k-meshes have 12 to 25 points.", "The Curie–Weiss temperature is much rougher than an ordering temperature, and can have the wrong sign where couplings compete.", "With the same couplings, quantum spins S would have mean-field and Curie–Weiss temperatures (S + 1)/S times as large as these classical ones.", "The remaining notes are on the crystal's structure and ground state.", "A partly filled 5f shell has several states in r²SCAN, and a calculation can end in one that is up to 0.1 eV per atom above the lowest, with another gap and another ranking of the magnetic orders.", "The ground state's moments on uranium are the spins alone, without the orbital moments that spin–orbit coupling brings. The real moments on uranium, and their order, may be quite different, or they may vanish.", "r²SCAN puts the filled 5f levels of uranium too high and the empty ones too low, so the real gap may be much wider than r²SCAN's.", "With spin–orbit coupling a gap in r²SCAN+rVV10 is usually too narrow, so it needn't be nearer the real one than the gap without.", "r²SCAN+rVV10 can choose the wrong magnetic order, or give one to a crystal that really has none."], "caution": "Some of these results are doubtful; see the notes after them.", "structure": {"cell": {"a": 7.315, "c": 18.573}, "sites": [["Pb", "3a", 0, 0, 0], ["Pb", "3a", 0, 0, 0.4922], ["Ac", "3a", 0, 0, 0.2078], ["U", "3a", 0, 0, 0.6986], ["S", "9b", 0.0038, 0.3844, 0.437], ["S", "9b", 0.0568, 0.6708, 0.2749]], "relaxed_in": "r²SCAN+rVV10", "starting_structure": "a calculated one from the Alexandria database"}, "values": {"neel_temperature_K": null}, "ground_state": {"method": "r²SCAN+rVV10", "program": "dft", "energy_above_hull_meV_per_atom": 95, "magnetic_order": "antiferromagnetic"}, "notes_on_the_results": {"notes": ["The fit is too poor for any of the figures below to be given as a value. Such a misfit comes from couplings of more than two spins, from orbitals that are filled differently in different orders, or from longer couplings than could be fitted.", "They are fitted to E = −Σ J e·e over pairs of unit vectors, so a positive J favours parallel spins. There are 2 couplings, out to 7.5 Å, which take in those of longer bonds. Of the couplings, 1 is too small to tell from none, and taken as none. The fit misses the energies by 0.16 meV per spin, where those energies span 0.71 meV per spin. The spins are U 1.0 μB, by the orders' net moments. Spin–orbit coupling is left out, and the functional describes the f moments of U badly, so what follows may be far from the truth.", "The chief couplings in meV, each with the first atom's number of such neighbours and how their spins lie: U–U −0.11 (6 at 7.32 Å, 67% opposed).", "All of one atom's couplings add up to: U +0.22 meV. In such a sum each counts as positive where it favours this order. In the model, parallel spins lie 0.44 meV per spin above this order, with the structure held.", "Cooled in UppASD, the model ends in a spiral or canted state, 0.06 meV per spin below this order. That gain is 33.3% of the cooled state's energy. In that state the U–U pairs at 7.32 Å that are parallel in this order have a mean cosine of −0.50, and the U–U pairs at 7.32 Å that are opposed in this order have a mean cosine of −0.50. The gain is under twice what the fit misses its own energies by, so it doesn't show which state is really lower.", "In a classical Monte Carlo (UppASD) the cooled state orders at 0.39 K, against 1.3 K in mean field. That state isn't the collinear order that was calculated. In one direction its order has next to no stiffness, since its layers or chains are hardly coupled or since couplings cancel, and a lone layer or chain of such spins never quite orders. So the Monte Carlo's figure is only an estimate: the temperature at which the order spreads across the finite sample that was simulated, or across one of its layers. Whether and where the real crystal orders would depend on its anisotropy and on quantum fluctuations, which are left out. The Curie–Weiss temperature is −2.5 K for these classical spins.", "The remaining notes are on the crystal's structure and ground state.", "The spins lie 7.3 Å or more apart and hardly couple, so they would be paramagnetic at all but the lowest temperatures."]}, "run_times": {"this_property": ["r²SCAN+rVV10 single point, 10 runs (spin-polarised): from 74 s (20 atoms, 18 k-points) to 5.3 min (40 atoms, 12 k-points) on 16 vCPUs (Intel Xeon), summing to 29 min.", "UppASD, classical Heisenberg Monte Carlo temperature scan with the model's ground state (2 spins and 6 couplings per cell, supercells of some thousands of spins): 69 s on 16 vCPUs (AMD EPYC).", "Together these used 8.1 vCPU-hours."]}}